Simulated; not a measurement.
{"film": "amorphous InGaZnO₄", "defect": "one added H", "method": "Plane-wave PAW DFT in VASP 6.6.1, with the potentials In_d, Ga_d_GW, Zn, O and H, at 450 eV, in a periodic amorphous cell of about 72 metal atoms, made self-consistent at the one k-point (¼, ¼, ¼). Each run begins with a rough one in PBEsol, which in a charged cell gives a BRMIX warning, as it starts from neutral atoms. Every run is a single point at a structure that r²SCAN relaxed in our DFT code, in a cell that a learned potential had quenched. A defect's structure is a minimum from a search about one site. It needn't be the lowest there, nor its charge the stable one. The cell has one defect for about 100 O, and a uniform background cancels any charge. Its O are matched to the perfect film's by the least movement, which also names any vacant site, and a distance from the defect is from the nearest of that site and its H. The O K edge is the absorption of X-rays by one O's 1s electron, in the dipole approximation, as the mean of three polarisations. The cell is made self-consistent, without spin, with a whole 1s electron or half of one taken from that O and from the cell, in the meta-GGA r²SCAN or LAK. With that density held, the empty levels are found at four special k-points. A line's energy is its level, plus the cost in total energy of the whole hole in the same functional, plus one constant for each method, which puts crystalline ZnO's highest peak at 537.6 eV, the median of seven published spectra, which span 1.1 eV. Lines are Gaussians, 1 eV wide at half height, and there are no vibrations or excitations of a second electron. Everything is for 528 to 548 eV. The edge is where the cross-section first reaches 0.25 Mb, the mean energy is weighted by it, and a peak is a maximum that stands out by 3% of the highest. An initial-state shift is the depth of r²SCAN's 1s level with no hole, less the mean in the perfect cell. For that, the levels of the half of the atoms that lie furthest from the defect are aligned with the perfect cell's. The O is the hydroxyl's, or at a vacancy the one within 4 Å whose level the vacancy changes most, up or down. It's compared with the O at the same site of the perfect film. A film's spectrum would be the mean over all its O. The initial-state shifts aren't corrected for the charged defect's periodic images or background. In, Ga and Zn count as bonded to O within 2.65, 2.35 and 2.5 Å, and to H within 2.45, 2.2 and 2.25, and H to O within 1.3.", "film's_making": "The film is modelled by 8 cubic, periodic and stoichiometric cells of 168 atoms, with no surface and no hydrogen of their own. A learned potential cooled each from a melt, at 10 K/ps from 1,900 to 700 K, at no pressure. r²SCAN relaxed the cells to zero pressure, though a cube keeps a shear stress of about 1 GPa, and aged them: it put a vacancy (neutral, and +2) or a proton at each O, or a hydride beside each metal atom, relaxed, undid that and relaxed again, and kept any form that was over 0.04 eV lower with no O–O or metal–metal bond. A wider search can still find lower ones. A sputtered or ALD film isn't made so, and its structure may differ.", "known_errors": "At three sites in r²SCAN with a whole hole, a 3×3×3 mesh in place of the four k-points changed the cross-section by 1% on average, and moved the edge and peaks by at most 0.1 eV, though a faint peak can come or go. No larger cell was tried, and no second code has repeated a spectrum.", "lab_check": "Six measured peaks of crystalline β-Ga₂O₃, In₂O₃ and Mg(OH)₂ were compared with our nearest ones. On the scale that we had fixed beforehand, from the highest peaks of ZnO and MgO, r²SCAN's with a whole hole were 1.0 eV off on average, or 30% of the peaks' spacing, which misses our bar of 15%. That matched different peaks of MgO, so after seeing the spectra we set the scale here on ZnO alone. On it the miss is 0.5 eV (15%) with a whole hole in either functional, which is no fresh test. Half a hole does as well on the oxides, but gives no separate first peak in the hydroxide. The heights weren't checked, and we found no measured spectrum of a film like these or of a defect.", "series": "O K edges: added H atoms in amorphous InGaZnO₄", "cell": {"name": "cell 7, site 153", "atoms_with_no_defect": "In24 Ga24 Zn24 O96", "side_Å": 12.85, "film's_density_g/cm³": 5.84}, "charge": "+1", "hydrogen_is": "a hydroxyl", "atoms_within_4_Å_of_the_defect_or_described_below,_by_their_numbers_in_this_cell,_xyz_in_Å": "H 168: 0.00 0.00 0.00; O 112: -0.37 -0.20 0.88; O 148: 1.80 0.75 -0.87; Zn 62: 0.51 2.08 -1.30; Ga 30: -2.25 0.36 1.12; In 3: 0.60 1.30 2.16; O 80: 0.48 -2.35 -1.00; Zn 63: 0.62 -2.25 1.21; O 153: 0.39 2.61 0.57; O 146: -2.62 -0.68 -0.69; In 23: 2.31 -1.19 -1.28; Zn 56: -1.43 -1.92 -1.65; O 77: 2.46 -1.51 0.85; O 74: -1.53 1.42 2.67; O 138: -1.09 2.33 -2.44; O 134: -1.02 -2.87 1.96; O 86: -3.19 1.70 0.28; O 132: 0.37 -0.16 3.77; O 97: 2.58 0.96 2.65; O 160: -3.16 -0.98 2.06; Zn 70: 3.38 1.82 -0.75; Ga 26: 3.53 -0.31 1.79", "about_this_form": ["The film doesn't go back once this defect is undone, so its changes include a lasting rearrangement."], "O": "atom 112", "is": "a hydroxyl's O", "neighbours_(and_how_many_O_each_metal_has)": "Ga at 1.98 Å (5 O), In at 2.20 Å (6 O), Zn at 2.30 Å (5 O); H at 0.969 Å", "from_the_defect_Å": 0.97, "in_the_perfect_film": "Ga at 1.88 Å (5 O), Zn at 2.08 Å (4 O), In at 2.12 Å (5 O), Zn at 2.44 Å (5 O)", "moved_from_there_Å": 0.41, "initial-state_shift_in_r²SCAN_eV": 1.03, "of_which_the_change_from_the_perfect_film_eV": 1.2, "absorption_in_the_perfect_film": {"cross-section_in_Mb_at_every_0.5_eV_from_528_eV": {"r²SCAN, whole hole": "0.00 0.00 0.00 0.00 0.00 0.02 0.06 0.16 0.33 0.53 0.71 0.89 1.09 1.08 0.94 0.86 0.70 0.57 0.65 0.77 0.81 0.79 0.74 0.64 0.59 0.57 0.51 0.42 0.34 0.30 0.30 0.30 0.29 0.30 0.31 0.31 0.33 0.35 0.39 0.44 0.44", "r²SCAN, half a hole": "0.00 0.00 0.00 0.00 0.01 0.04 0.11 0.21 0.35 0.49 0.59 0.76 1.01 1.12 1.17 1.09 0.83 0.72 0.83 0.88 0.89 0.95 0.94 0.88 0.81 0.75 0.67 0.55 0.45 0.41 0.39 0.36 0.36 0.36 0.36 0.36 0.37 0.40 0.45 0.48 0.48", "LAK, whole hole": "0.00 0.00 0.00 0.00 0.00 0.02 0.07 0.18 0.34 0.54 0.71 0.88 1.06 1.03 0.91 0.82 0.65 0.55 0.63 0.75 0.77 0.76 0.69 0.61 0.57 0.55 0.50 0.41 0.33 0.30 0.30 0.30 0.29 0.30 0.31 0.31 0.32 0.35 0.39 0.43 0.43"}, "peaks_in_eV_(and_Mb)": {"r²SCAN, whole hole": "534.2 (1.12), 538.0 (0.81)", "r²SCAN, half a hole": "535.1 (1.17), 538.7 (0.95)", "LAK, whole hole": "534.2 (1.08), 537.9 (0.77)"}, "edge_eV": {"r²SCAN, whole hole": 531.79, "r²SCAN, half a hole": 531.66, "LAK, whole hole": 531.73}, "mean_energy_eV": {"r²SCAN, whole hole": 538.38, "r²SCAN, half a hole": 538.61, "LAK, whole hole": 538.37}}, "absorption_with_the_defect": {"cross-section_in_Mb_at_every_0.5_eV_from_528_eV": {"r²SCAN, whole hole": "0.00 0.00 0.00 0.00 0.00 0.00 0.00 0.00 0.01 0.04 0.12 0.26 0.46 0.77 1.03 1.10 1.17 1.14 0.96 0.80 0.76 0.86 0.95 0.96 0.88 0.75 0.70 0.65 0.57 0.54 0.54 0.53 0.48 0.44 0.38 0.33 0.33 0.33 0.30 0.29 0.31", "r²SCAN, half a hole": "0.00 0.00 0.00 0.00 0.00 0.00 0.00 0.00 0.01 0.04 0.09 0.17 0.30 0.49 0.66 0.80 1.01 1.11 1.01 0.87 0.83 0.92 1.05 1.15 1.09 0.99 0.94 0.87 0.78 0.74 0.76 0.76 0.70 0.59 0.47 0.44 0.44 0.39 0.35 0.35 0.38", "LAK, whole hole": "0.00 0.00 0.00 0.00 0.00 0.00 0.00 0.00 0.01 0.05 0.14 0.29 0.48 0.76 0.99 1.05 1.14 1.16 0.98 0.81 0.75 0.81 0.88 0.89 0.85 0.73 0.69 0.65 0.59 0.54 0.53 0.52 0.47 0.43 0.38 0.33 0.32 0.33 0.31 0.29 0.30"}, "peaks_in_eV_(and_Mb)": {"r²SCAN, whole hole": "536.2 (1.19), 539.2 (0.96)", "r²SCAN, half a hole": "536.5 (1.11), 539.6 (1.16)", "LAK, whole hole": "536.3 (1.18), 539.5 (0.89)"}, "edge_eV": {"r²SCAN, whole hole": 533.48, "r²SCAN, half a hole": 533.84, "LAK, whole hole": 533.38}, "mean_energy_eV": {"r²SCAN, whole hole": 539.37, "r²SCAN, half a hole": 540.09, "LAK, whole hole": 539.36}}, "change_from_the_perfect_film_eV": {"edge": {"r²SCAN, whole hole": 1.69, "r²SCAN, half a hole": 2.18, "LAK, whole hole": 1.64}, "mean energy": {"r²SCAN, whole hole": 0.99, "r²SCAN, half a hole": 1.48, "LAK, whole hole": 0.98}}, "run_times": ["r²SCAN ground state, with core levels and field gradients, in VASP, 2 runs (168 to 169 atoms): 541 to 549 s each on 16 vCPUs (AMD EPYC).", "r²SCAN single point with a core hole, and its absorption at that density, in VASP, 2 runs (168 to 169 atoms): 2,287 to 2,747 s each on 16 vCPUs (AMD EPYC).", "r²SCAN single point with half a core hole, and its absorption at that density, in VASP, 2 runs (168 to 169 atoms): 2,195 to 4,074 s each on 16 vCPUs (Intel Xeon).", "LAK single point with a core hole, and its absorption at that density, in VASP, 2 runs (168 to 169 atoms): 2,645 to 2,810 s each on 16 vCPUs (AMD EPYC, Intel Xeon).", "LAK ground state, with core levels and field gradients, in VASP, 2 runs (168 to 169 atoms): 879 to 941 s each on 16 vCPUs (AMD EPYC)."]}